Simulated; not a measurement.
{"formula": "Ti4NbIn3", "space_group": "I4/mmm", "property": "plasma frequency and Fermi velocity", "method": {"name": "r²SCAN", "program": "The DFT code and BoltzTraP2 26.3.1", "known_error": "In our tests on 28 metals, its plasma frequencies missed the measured ones by 13% in the median and were mostly too high, most of all in the magnets Fe and FeSn, at 1.7 and 2.6 times the measured."}, "notes": ["BoltzTraP2 interpolated the bands from 338 irreducible k-points. The sums over the Fermi surface are at 300 K, without spin–orbit coupling. The plasma frequency is Drude's, unscreened. All electrons are taken to have one mean free path λ, which isn't calculated. Correlations that make electrons heavier are left out."], "structure": {"cell": {"a": 4.612, "c": 13.873}, "sites": [["Ti", "8g", 0, 0.5, 0.1194], ["Nb", "2a", 0, 0, 0], ["In", "2b", 0, 0, 0.5], ["In", "4e", 0, 0, 0.2437]], "relaxed_in": "r²SCAN", "starting_structure": "a calculated one from the Alexandria database"}, "values": {"plasma_frequency_eV": 1.96, "rms_fermi_velocity_1e5_m_per_s": 2.37, "resistivity_times_mean_free_path_1e-16_ohm_m2": 31.3, "lowest_plasma_frequency_eV": 1.48, "highest_plasma_frequency_eV": 2.15, "resistivity_times_mean_free_path_along_best_axis_1e-16_ohm_m2": 26.1, "resistivity_times_mean_free_path_along_worst_axis_1e-16_ohm_m2": 51.8}, "ground_state": {"method": "r²SCAN", "program": "dft", "energy_above_hull_meV_per_atom": 6, "magnetic_order": "none"}, "notes_on_the_results": {"notes": ["The plasma frequency is 2.15 eV in the ab plane and 1.48 along c, with a root mean square of 1.96. On their own k-mesh, these sums have 0.48 states per eV and atom at the Fermi level.", "The resistivity times λ is 26.1 × 10⁻¹⁶ Ω m² in the ab plane and 51.8 along c, with a harmonic mean of 31.3."]}, "run_times": {"this_property": ["r²SCAN single point with band energies, 2 runs (8 atoms, 288 k-points): 13 s (bands at 60 k-points) and 17 s (bands at 153 k-points) on 4 vCPUs (AMD EPYC).", "r²SCAN single point with band energies, 3 runs (8 atoms, 288 k-points): from 12 s to 16 s (both of those: bands at 320 k-points) on 16 vCPUs (AMD EPYC), summing to 40 s.", "BoltzTraP2, band interpolation and Boltzmann transport, 3 runs (8 atoms, 6 bands): from 3 s (60 irreducible k-points) to 4 s (338 irreducible k-points) on 4 vCPUs (AMD EPYC), summing to 10 s.", "Together these used 13 vCPU-minutes."]}}